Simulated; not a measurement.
{"formula": "MoOF", "space_group": "P3m1", "property": "dielectric response", "method": {"name": "r²SCAN+U+rVV10 (U = 2.7 eV on Mo) finite displacements for the vibrations and the Born charges, by forces and Berry phases, and HSE06 perturbation theory for the electronic permittivity, at 0 K, in its magnetic order", "program": "our DFT code", "known_error": "In our tests of this method on magnetic insulators in which HSE06 gave a value, most of them with a U, the electronic permittivity was typically 5% from the measured one (12 crystals, whose mean errors reached 10%), and the static one typically 7% (15, many measured at room temperature, whose mean errors reached 21%), but no tested crystal was made of layers or chains or had a moment on a 4d or 5d metal."}, "notes": ["Perturbation theory here doesn't take r²SCAN with spin, so the electronic permittivity is HSE06's, on the same structure.", "The indices and the reflectance, at normal incidence, hold well below the gap and above the vibrations, and the polarisability is by Clausius and Mossotti's relation. A single permittivity is a mean over directions, and the single index and the reflectance follow from the mean electronic permittivity. The principal indices are listed lowest first, and the birefringence is their spread.", "Tensors have x along a and y in the plane of a and b, and a Born tensor is that of the atom at its site's listed position, with a row for each direction of the field.", "The listed frequencies are harmonic, at Γ and transverse, with each degenerate set given once. Stability away from Γ wasn't calculated.", "The static permittivity is for a cell that keeps its shape, so it leaves out any part from a piezoelectric strain.", "The remaining notes are on the crystal's structure and ground state.", "In r²SCAN+U, our DFT code puts Mo₂O₃, of which our lists have no measured sample, 0.2 eV per Mo below a mixture of Mo and MoO₂, with the metal at its fitted energy. VASP, whose U acts on other orbitals, puts it 0.1 eV above. So the energy of a reaction in which trivalent Mo changes its valence is unsure by a few tenths of an eV per Mo, which can bear on the energy above the hull.", "r²SCAN+U+rVV10 can choose the wrong magnetic order, or give one to a crystal that really has none."], "caution": "The crystal's structure or ground state is in some doubt; see the notes after the results.", "values": {"static_permittivity": 7.85, "electronic_permittivity": 4.24, "ionic_permittivity": 3.61, "refractive_index": 2.06, "principal_refractive_indices": [1.811, 2.173, 2.173], "birefringence": 0.363, "reflectance_below_the_gap": 0.12, "electronic_polarisability_Å3_per_formula_unit": 4.72, "static_permittivity_tensor": [[9.63, 0, 0], [0, 9.63, 0], [0, 0, 4.3]], "electronic_permittivity_tensor": [[4.72, 0, 0], [0, 4.72, 0], [0, 0, 3.28]], "born_charges_e": [{"site": "Mo", "mean": 3.37, "tensor": [[4.15, 0, 0], [0, 4.15, 0], [0, 0, 1.8]]}, {"site": "O", "mean": -2.01, "tensor": [[-2.51, 0, 0], [0, -2.51, 0], [0, 0, -1.02]]}, {"site": "F", "mean": -1.36, "tensor": [[-1.64, 0, 0], [0, -1.64, 0], [0, 0, -0.79]]}], "infrared_active_frequencies_cm-1": [367, 373, 446, 509], "permittivity_that_each_adds": [1.87, 0.19, 0.15, 1.4], "other_optical_frequencies_cm-1": [], "highest_polar_longitudinal_frequency_cm-1": 648}, "structure": {"cell": {"a": 3.326, "c": 3.976}, "sites": [["Mo", "1a", 0, 0, 0], ["O", "1b", "1/3", "2/3", 0.1972], ["F", "1c", "2/3", "1/3", 0.7397]], "relaxed_in": "r²SCAN+U+rVV10 (U = 2.7 eV on Mo)", "starting_structure": "a calculated one from the Alexandria database"}, "ground_state": {"method": "r²SCAN+U+rVV10", "program": "our DFT code", "energy_above_hull_meV_per_atom": 191, "magnetic_order": "antiferromagnetic"}, "notes_on_the_results": {"notes": ["Of the 3.61 that the ions add to the mean permittivity, 1.87 comes from the vibration at 367 cm⁻¹ (kinetic energy 82% F and 17% Mo) and 1.40 from that at 509 cm⁻¹ (88% O). The polar vibrations' mean frequency, weighted by what each adds and taken over inverse squares, is 411 cm⁻¹.", "The lowest optical vibration's kinetic energy is 82% F and 17% Mo, and the highest one's 88% O.", "For comparison, the crystal was relaxed again and calculated wholly in PBEsol, with a U of 4.38 eV on Mo, without dispersion forces. Its volume there is 8.5% larger. Its gap on the k-mesh is then 2.97 eV. That gives a mean electronic permittivity of 3.94 and a static one of 7.09, with the lowest vibration at 350 cm⁻¹. That relaxation, and any run in PBEsol with phonons or Berry phases, count in this record's times, but not in its values.", "The remaining notes are on the crystal's structure and ground state.", "Another structure of this formula, one built by analogy with a form of CrOF, in space group P2_1/c, lies 119 meV per atom below the crystal.", "A U works against bonds between atoms of Mo or W, and favours moments in their place. In this crystal, atoms of Mo or W have moments, and their polyhedra share edges or faces. Not all such neighbours really bond. But if these do, their moments, their couplings and the gap may be false, and a form with shorter bonds may be more stable. An oxide may also seem much more stable than it is: of 36 with such moments, the U lowered the energy above the hull in 28, and by over 100 meV per atom in 11.", "The gap in r²SCAN+U+rVV10 may be too narrow, but a U on Mo or W can also open a gap in a crystal that is really a metal."]}, "run_times": {"this_property": ["Our DFT code, r²SCAN+U+rVV10 finite-difference Γ-point phonons with their ground state (6 atoms, 144 k-points, spin-polarised): 16 s on 16 vCPUs (Intel Xeon).", "Our DFT code, r²SCAN+U+rVV10 single point with Berry-phase polarisation, 7 runs (6 atoms, 147 k-points, spin-polarised): 8 to 15 s each on 4 vCPUs (Intel Xeon), summing to 97 s.", "Our DFT code, HSE06 single point (6 atoms, 50 k-points, spin-polarised): 7 s on 16 vCPUs (Intel Xeon).", "Our DFT code, HSE06 DFPT permittivity and Born charges with their ground state (6 atoms, 50 k-points, further k-points of its own for the field's response, spin-polarised): 87 s on 16 vCPUs (Intel Xeon).", "Our DFT code, PBEsol+U single point (6 atoms, 144 k-points, spin-polarised): 6 s on 4 vCPUs (Intel Xeon).", "Our DFT code, PBEsol+U relaxation, 3 runs (6 atoms, spin-polarised): from 8 s (144 k-points, 2 steps) to 16 s (605 k-points, 2 steps) on 4 vCPUs (Intel Xeon), summing to 37 s.", "Our DFT code, PBEsol+U single point with band energies, 3 runs (6 atoms, 605 k-points, spin-polarised): from 12 s (bands at 21 k-points) to 24 s (bands at 104 k-points) on 4 vCPUs (Intel Xeon), summing to 51 s.", "Our DFT code, PBEsol+U DFPT Γ-point phonons, permittivity and Born charges with their ground state (6 atoms, 144 k-points, further k-points of its own for the field's response, spin-polarised): 16 s on 16 vCPUs (Intel Xeon).", "Together these used 46 vCPU-minutes."]}}